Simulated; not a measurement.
{"formula": "YbMo2Al4", "space_group": "I4/mmm", "property": "surface energy and work function", "of": {"face": "(1 1 0)", "terminations": ["YbAl2, with Al at 1.85 Å beneath it as cut", "Al, with 2 Mo at 0.52 Å beneath it as cut"]}, "method": {"name": "r²SCAN on a slab", "program": "dft", "known_error": "In our r²SCAN tests on four faces of Fe and Ni, work functions were 0.25 to 1.0 eV too low, and Fe's mean surface energy matched measurement; other magnets' are untested."}, "notes": ["The slab was started in the crystal's magnetic order, and no other was tried at the face.", "Its f electrons can settle in other orbitals than the crystal's, which isn't checked directly. In our tests that moved a metal's surface energy by about 0.1 J/m², and made an oxide's far too high.", "The surface stress is rough: in our test on one face of a metal, it went from 0.8 to 1.9 N/m with the mesh and the thickness.", "The moments are sizes, for each element's outermost atoms, however deep those lie. Each is within a sphere whose radius is about 0.4 of its atom's shortest bond, so a change in that bond at the face changes the value by that alone.", "The slab's two sides differ, so its energy and stress are their means, and any pair of numbers is in the order of the terminations.", "The slab is bare and stoichiometric. A learned potential (PET-OMat) chose its cut and starting positions, from which r²SCAN relaxed it, with its middle held. A reconstruction may have been missed, and no other thickness was tried.", "The values leave out spin–orbit coupling.", "The remaining notes are on the crystal's structure and ground state.", "r²SCAN binds trivalent Yb too weakly, by about 0.6 eV for each Yb atom beyond its usual error, and divalent YbCl₂ by 0.4, in our tests against measurement. It also puts Yb's filled 4f levels too high, which narrows the gap of a compound of divalent Yb or closes it."], "caution": "The crystal's structure or ground state is in some doubt; see the notes after the results.", "values": {"mean_surface_energy_J_per_m2": 1.75, "work_function_eV": [3.91, 4.8], "mean_tensile_surface_stress_averaged_over_directions_N_per_m": 2.8, "outer_atoms_move_out_from_slab_middle_A": [{"Yb": 0.08, "Al": 0.0}, {"Al": 0.14}], "moment_within_spheres_of_topmost_atoms_μB": [{"Yb": 0.07}, {"Yb": 0.36}], "their_moment_within_spheres_in_the_crystal_μB": [{"Yb": 0.32}, {"Yb": 0.32}]}, "structure": {"cell": {"a": 6.71, "c": 5.309}, "sites": [["Yb", "2a", 0, 0, 0], ["Mo", "4d", 0, 0.5, 0.25], ["Al", "8h", 0.3051, 0.3051, 0]], "relaxed_in": "r²SCAN", "starting_structure": "a calculated one from the Materials Project", "slab": {"atoms": 28, "thickness_A": 19.0, "surface_cell": {"a": 5.31, "b": 5.44, "gamma": 60.8}}}, "ground_state": {"method": "r²SCAN", "program": "dft", "energy_above_hull_meV_per_atom": 25, "magnetic_order": "antiferromagnetic", "kind_of_order_is_decided_in_this_method": false}, "notes_on_the_results": {"notes": ["The cut breaks 15.9 Mo–Al (2.77 Å), 11.9 Yb–Al (2.90 to 3.24 Å) and 7.9 Al–Al (2.62 Å) bonds per nm², for the two new faces together.", "The remaining notes are on the crystal's structure and ground state.", "The magnetic order is undecided, since the lowest states are too close to rank with confidence. DFT often gives a metal weak moments that the real one lacks, so this one's may not be real."]}, "run_times": {"this_property": ["The learned potential PET-OMat, first guess at the structure, which DFT may not use (14 atoms): 10 s on 4 vCPUs (AMD EPYC).", "The learned potential PET-OMat, screening and relaxations of candidate slabs, 3 runs (at most 96 atoms): from 29 s (1 face) to 3.5 min (12 faces) on 16 vCPUs, summing to 5.3 min.", "r²SCAN relaxation in a fixed cell, 5 runs (spin-polarised, cell with vacuum): from 57 s (28 atoms, 49 k-points, 5 steps) to 8.9 min (42 atoms, 28 k-points, 8 steps) on 16 vCPUs (AMD EPYC), summing to 22 min.", "r²SCAN single point, 7 runs (spin-polarised): from 53 s (14 atoms, 847 k-points) to 8.4 min (42 atoms, 50 k-points, cell with vacuum) on 16 vCPUs (AMD EPYC), summing to 17 min.", "Together these used 12 vCPU-hours.", "These runs were for 4 cuts of its faces together."]}}